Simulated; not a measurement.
{"molecule": "OsI2", "what": "How osmium diiodide ionises, takes up an electron and breaks into ions, in the gas", "formula": "I2Os", "about": "Each species is calculated as one molecule in vacuum, in its lowest form found. Molecules are chosen to fill series, and some have never been made.", "series": ["The ions of MI2, in the gas", "The ions of OsX2, in the gas", "The ions of OsIₙ, in the gas", "Ions by the loss of I from MI2, in the gas", "Ions by the loss of X from OsX2, in the gas", "Ions by the loss of I from OsIₙ, in the gas"], "method": {"program": "PySCF 2.15.1, with density fitting. Our own code converges most of its orbitals, by direct minimisation, moves the atoms, and does some of its sums in a faster order.", "structures": "Relaxed in ωB97X-D3(BJ) and def2-TZVP (def2-SVP on C and H past 12 atoms), with core potentials beyond Kr, and with diffuse s and p functions for an anion. Differences of its forces gave the harmonic vibrations. Hirshfeld's charges and spins rest on spherical, spin-restricted Hartree–Fock atoms in their ground configurations, with fractional fillings.", "search": "A neutral's shapes, conformers and spins were searched with the learned potential OrbMol-v2, and then with DFT. Each ion was relaxed in its likely spins, first in def2-SVP, from the neutral's structure, from forms that the potential proposed and, with up to 8 atoms, from stretched and bent ones. It's the lowest form that any start reached, even if its bonds changed. Other isomers weren't searched for, and may lie lower.", "energies": "Differences of single points on those structures, with all electrons and scalar relativity (X2C), in x2c-TZVPPall with diffuse s, p and d functions (on H, x2c-TZVPall with a diffuse s). Each electronic state is the lowest found in ωB97X-D3(BJ), and the other methods start from it. Open shells are unrestricted, and so is a singlet where that was found to lower it. The main method is ωB97M-V, whose VV10 term is added after convergence, and B2GP-PLYP is a double hybrid. Each species has the spin that is lowest in ωB97M-V, unless all three other functionals put another lower. PBE0, and r²SCAN more so, tend to spread a hole or an extra electron too widely, which makes such ions too stable. An anion counts only if it holds its electron, in ωB97M-V and at its own structure, since the energy of one that doesn't depends on the basis.", "CCSD(T)": "On BHandHLYP's determinant of the same state, in x2c-QZVPPall with diffuse s to f functions (on H, x2c-TZVPPall with diffuse s and p). The empty orbitals are cut to the natural ones with fillings over about 10⁻⁴, and MP2 adds the rest. The valence is correlated, with the outer core of groups 1 to 12 and the filled d shell of groups 13 and 14. It isn't extrapolated to a complete basis.", "shared_terms": "Every method's value includes the same spin–orbit shift, from two-component X2C with Boettger's screening, in a split-valence basis, with 30% exact and 70% non-collinear Slater exchange, whose spin part is scaled where a transition metal's spin would otherwise change. In tests that scaling itself lowered a state by up to 0.14 eV (2% of an ionisation energy), and which states had it isn't recorded. The shift can also miss much of a degenerate level's lowering, which matters most in small radicals of heavy metals. Adiabatic values and thresholds are for 0 K, with the same unscaled zero-point energies. Vertical ones have none. An affinity is positive where the anion lies below the neutral."}, "checks_against_measurements": ["On 24 measured vertical ionisation energies of transition metals' compounds (d⁰ and d¹⁰ halides and oxides, metallocenes and two carbonyls), ωB97M-V is off by a mean of 0.22 eV (2.3%), which passes the limit of 5% that was set beforehand, as do its trends. It had no case like this one, so this counts as unchecked.", "On 23 measured adiabatic ionisation energies of transition metals' compounds (small oxides, carbonyls, Cp compounds and three monofluorides), ωB97M-V is off by a mean of 0.22 eV (2.9%), which passes the limit of 5% that was set beforehand, as do its trends. It had no case like this one, so this counts as unchecked.", "On 36 measured adiabatic electron affinities of transition metals' compounds (mostly oxides and carbonyls, with only two halides), ωB97M-V is off by a mean of 0.20 eV (9.8%), which passes the limit of 12% that was set beforehand, as do its trends. It had no case like this one, so this counts as unchecked.", "On 14 measured vertical detachment energies (two thirds of them of metal halides' closed-shell anions), ωB97M-V is off by a mean of 0.13 eV (2.7%), but that is too few to judge. It gave no value for 1 more. Its mean signed error is -2.0%, and its largest is 0.22 eV. Its differences between related molecules are 17% off, and 5 of the 5 that are clearly not zero have the right sign. The other methods' mean errors are PBE0-D3(BJ) 11.1% on 14, r²SCAN-D4 15.0% on 14, B2GP-PLYP-D3(BJ) 5.4% on 14, CCSD(T) 1.2% on 14.", "On 16 measured thresholds of dissociative ionisation (of halomethanes, three hydrides and three carbonyls), ωB97M-V is off by a mean of 0.25 eV (2.1%), which passes the limit of 3% that was set beforehand, as do its trends. It had no case like this one, so this counts as unchecked.", "Vertical affinities and the other thresholds have no check of their own."], "check_of_the_search": "120 of these molecules, of up to 25 atoms, were drawn at random and calculated again from other starts, with twice the search. Of 63 main-group ones, 59 kept their ionisation energies and adiabatic affinity within 0.05 eV (about 0.5% of an ionisation energy), and in 1 a value changed by over 0.2 eV or only one search found the ion. Of 57 with a transition metal, 54 kept their ionisation energies and adiabatic affinity within 0.05 eV (about 0.5% of an ionisation energy), and in none a value changed by over 0.2 eV or only one search found the ion.", "check_in_a_second_code": "Psi4 1.11 repeated ωB97M-V's single points for 56 small molecules drawn at random, from its own first guess and with no search for the electronic state. Of 99 adiabatic ionisation energies and affinities, 88 agree within 0.02 eV (about 0.2% of an ionisation energy, or 1% of an affinity), and 9 differ by over 0.1 eV. In 8 of those Psi4's total energies are the higher, as they would be if it stopped in a higher state. The median difference is 0.3 meV. ", "doubts": ["ωB97X-D3(BJ)'s bonds from iodine to heavy atoms are often 1 to 2% shorter than PBE0-D3(BJ)'s, and probably too short and stiff. We estimate that this lowers every method's vertical affinity and detachment energy by about 0.05 eV for each iodine, and by up to 0.3 eV (10 to 17%) in SnI4.", "Some of these results are doubtful; see the notes after them."], "ionisation": {"vertical_ionisation_energy": {"eV": {"ωB97M-V": 8.98, "PBE0-D3(BJ)": 8.41, "r²SCAN-D4": 8.29, "B2GP-PLYP-D3(BJ)": 8.54, "CCSD(T)": 8.6}, "agreement": "They agree on its sign, and span 0.69 eV (8% of ωB97M-V's).", "of_which_eV": {"spin–orbit": -0.05}}, "adiabatic_ionisation_energy": {"eV": {"ωB97M-V": 8.9, "PBE0-D3(BJ)": 8.38, "r²SCAN-D4": 8.26, "B2GP-PLYP-D3(BJ)": 8.48, "CCSD(T)": 8.56}, "agreement": "They agree on its sign, and span 0.64 eV (7% of ωB97M-V's).", "of_which_eV": {"zero-point": 0.0, "spin–orbit": -0.04}}, "the_ion's_relaxation_from_the_neutral's_structure_in_ωB97M-V_eV": -0.09, "the_orbital_that_is_emptied_in_ωB97M-V": {"percent_on": {"Os 5d": 59, "Os 6s": 38}, "rms_radius_Å": 1.4, "without_that_electron_it_is_a": "sextet"}}, "attachment": {"vertical_electron_affinity": {"eV": {"ωB97M-V": 2.8, "PBE0-D3(BJ)": 2.76, "r²SCAN-D4": 2.78, "B2GP-PLYP-D3(BJ)": 2.81, "CCSD(T)": 2.8}, "agreement": "They agree on its sign, and span 0.05 eV (2% of ωB97M-V's).", "of_which_eV": {"spin–orbit": 0.12}}, "adiabatic_electron_affinity": {"eV": {"ωB97M-V": 2.88, "PBE0-D3(BJ)": 2.82, "r²SCAN-D4": 2.84, "B2GP-PLYP-D3(BJ)": 2.88, "CCSD(T)": 2.88}, "agreement": "They agree on its sign, and span 0.06 eV (2% of ωB97M-V's).", "of_which_eV": {"zero-point": 0.0, "spin–orbit": 0.13}}, "anion's_vertical_detachment_energy": {"eV": {"ωB97M-V": 2.88, "PBE0-D3(BJ)": 2.83, "r²SCAN-D4": 2.83, "B2GP-PLYP-D3(BJ)": 2.89, "CCSD(T)": 2.87}, "agreement": "They agree on its sign, and span 0.06 eV (2% of ωB97M-V's).", "of_which_eV": {"spin–orbit": 0.12}}, "the_ion's_relaxation_from_the_neutral's_structure_in_ωB97M-V_eV": -0.07, "the_extra_electron's_orbital_in_the_relaxed_anion_in_ωB97M-V": {"percent_on": {"Os 5d": 100}, "rms_radius_Å": 1.1, "without_that_electron_it_is_a": "quintet"}}, "breaking": {"a_threshold_is": "The least energy that an electron has to bring, for two parts at rest in their lowest forms. An ion can appear later than that, since no barrier or rate of breaking is calculated, and attachment happens only at the molecule's resonances, which aren't calculated either. A negative threshold means that the step gives out energy. To break a bond into neutrals or an ion pair, an electron usually has to excite the molecule first, which can take several eV more than the energy given. Only the breaks that are listed were calculated, and another, such as one within a ligand or the loss of H2 or HX, may need less.", "breaks": [{"parts": [{"species": "OsI", "name": "osmium monoiodide", "spins": {"OsI": "quartet", "OsI⁺": "quintet", "OsI⁻": "quintet"}, "in_ωB97M-V_eV": {"adiabatic ionisation energy": 8.24, "adiabatic electron affinity": 1.78}}, {"species": "I", "name": "iodine atom", "spins": {"I": "doublet", "I⁺": "triplet", "I⁻": "singlet"}, "in_ωB97M-V_eV": {"adiabatic ionisation energy": 10.32, "adiabatic electron affinity": 2.92}}], "thresholds": [{"bond dissociation energy at 0 K": "OsI2 → OsI + I", "eV": {"ωB97M-V": 2.9, "PBE0-D3(BJ)": 3.06, "r²SCAN-D4": 3.0, "B2GP-PLYP-D3(BJ)": 3.08, "CCSD(T)": 3.0}, "agreement": "They agree on its sign, and span 0.18 eV (6% of ωB97M-V's).", "of_which_eV": {"zero-point": -0.02, "spin–orbit": -0.71}}, {"dissociative ionisation": "e⁻ + OsI2 → OsI⁺ + I + 2 e⁻", "eV": {"ωB97M-V": 11.15, "PBE0-D3(BJ)": 11.21, "r²SCAN-D4": 11.18, "B2GP-PLYP-D3(BJ)": 11.2, "CCSD(T)": 11.11}, "agreement": "They agree on its sign, and span 0.10 eV (1% of ωB97M-V's).", "of_which_eV": {"zero-point": -0.01, "spin–orbit": -0.37}, "dissociation_energy_of_OsI2⁺_into_these_in_ωB97M-V_eV": 2.25}, {"dissociative ionisation": "e⁻ + OsI2 → OsI + I⁺ + 2 e⁻", "eV": {"ωB97M-V": 13.23, "PBE0-D3(BJ)": 13.43, "r²SCAN-D4": 13.38, "B2GP-PLYP-D3(BJ)": 13.34, "CCSD(T)": 13.26}, "agreement": "They agree on its sign, and span 0.20 eV (2% of ωB97M-V's).", "of_which_eV": {"zero-point": -0.02, "spin–orbit": -0.92}, "dissociation_energy_of_OsI2⁺_into_these_in_ωB97M-V_eV": 4.32}, {"dissociative attachment": "e⁻ + OsI2 → OsI⁻ + I", "eV": {"ωB97M-V": 1.12, "PBE0-D3(BJ)": 1.18, "r²SCAN-D4": 1.11, "B2GP-PLYP-D3(BJ)": 1.17, "CCSD(T)": 0.97}, "agreement": "They agree on its sign, and span 0.21 eV (19% of ωB97M-V's).", "of_which_eV": {"zero-point": -0.02, "spin–orbit": -0.41}, "dissociation_energy_of_OsI2⁻_into_these_in_ωB97M-V_eV": 4.0}, {"dissociative attachment": "e⁻ + OsI2 → OsI + I⁻", "eV": {"ωB97M-V": -0.02, "PBE0-D3(BJ)": 0.1, "r²SCAN-D4": -0.01, "B2GP-PLYP-D3(BJ)": 0.16, "CCSD(T)": 0.06}, "agreement": "They leave its sign open, as one is within 0.05 eV of zero, and span 0.18 eV.", "of_which_eV": {"zero-point": -0.02, "spin–orbit": -0.4}, "dissociation_energy_of_OsI2⁻_into_these_in_ωB97M-V_eV": 2.86}, {"ion pair": "e⁻ + OsI2 → OsI⁺ + I⁻ + e⁻", "eV": {"ωB97M-V": 8.22, "PBE0-D3(BJ)": 8.24, "r²SCAN-D4": 8.18, "B2GP-PLYP-D3(BJ)": 8.29, "CCSD(T)": 8.17}, "agreement": "They agree on its sign, and span 0.12 eV (1% of ωB97M-V's).", "of_which_eV": {"zero-point": -0.01, "spin–orbit": -0.06}}]}], "notes": ["In ωB97M-V the lowest dissociative ionisation here is e⁻ + OsI2 → OsI⁺ + I + 2 e⁻, at 11.15 eV. It's the lowest in the other methods too.", "In ωB97M-V the lowest dissociative attachment here is e⁻ + OsI2 → OsI + I⁻, at -0.02 eV. It's the lowest in the other methods too."]}, "structures": [{"species": "OsI2", "spin": "quintet", "⟨S²⟩_in_ωB97M-V": 6.02, "spins_relaxed": ["singlet", "triplet", "quintet"], "starts_relaxed": {"by the learned potential": 26, "by DFT": 15}, "in_ωB97X-D3(BJ)": {"parts": [{"part": "Os", "count": 1, "Hirshfeld_charge_e": 0.22, "Hirshfeld_spin": 3.4}, {"part": "I", "count": 2, "distances_Å": {"Os–I": 2.514}, "Hirshfeld_charge_e": -0.11, "Hirshfeld_spin": 0.3}], "angles_degrees": {"I–Os–I": [180]}, "zero_point_energy_eV": 0.032, "harmonic_wavenumbers_cm⁻¹": "34 34 187 258", "atoms_Å": "Os 0.000 0.000 0.000; I -1.161 1.414 1.725; I 1.161 -1.415 -1.724"}}, {"species": "OsI2⁺", "spin": "sextet", "⟨S²⟩_in_ωB97M-V": 8.77, "spins_relaxed": ["doublet", "quartet", "sextet"], "electronic_energies_of_other_low_spins_over_this_one_eV": {"quartet": {"ωB97M-V": 0.16, "PBE0-D3(BJ)": 0.27, "r²SCAN-D4": 0.2, "B2GP-PLYP-D3(BJ)": 0.11}, "doublet": {"ωB97M-V": 0.63, "PBE0-D3(BJ)": 0.73, "r²SCAN-D4": 0.64, "B2GP-PLYP-D3(BJ)": 0.6, "note": "This is a mixture of spins (⟨S²⟩ is 1.77 in ωB97M-V), so the pure doublet's gap may differ much."}}, "starts_relaxed": {"by the learned potential": 48, "by DFT": 19}, "in_ωB97X-D3(BJ)": {"parts": [{"part": "Os", "count": 1, "Hirshfeld_charge_e": 0.57, "Hirshfeld_spin": 3.79}, {"part": "I", "count": 2, "distances_Å": {"Os–I": 2.476}, "Hirshfeld_charge_e": 0.22, "Hirshfeld_spin": 0.6}], "angles_degrees": {"I–Os–I": [139]}, "zero_point_energy_eV": 0.034, "harmonic_wavenumbers_cm⁻¹": "43 223 281", "atoms_Å": "Os 0.000 0.000 0.000; I -0.334 1.744 1.726; I 1.804 -0.875 -1.453"}}, {"species": "OsI2⁻", "spin": "quartet", "⟨S²⟩_in_ωB97M-V": 3.77, "spins_relaxed": ["doublet", "quartet"], "starts_relaxed": {"by the learned potential": 36, "by DFT": 12}, "in_ωB97X-D3(BJ)": {"parts": [{"part": "Os", "count": 1, "Hirshfeld_charge_e": -0.26, "Hirshfeld_spin": 2.67}, {"part": "I", "count": 2, "distances_Å": {"Os–I": 2.572}, "Hirshfeld_charge_e": -0.37, "Hirshfeld_spin": 0.16}], "angles_degrees": {"I–Os–I": [180]}, "zero_point_energy_eV": 0.029, "harmonic_wavenumbers_cm⁻¹": "45 46 161 219", "atoms_Å": "Os 0.000 0.000 0.000; I -1.180 1.450 1.766; I 1.178 -1.452 -1.766"}}], "notes_on_the_results": {"doubts": ["ωB97M-V is 0.38 eV from CCSD(T) for the vertical ionisation energy, so the main value is unsure.", "The spin–orbit shift, which is only rough for a transition metal's ions, is 0.92 eV for e⁻ + OsI2 → OsI + I⁺ + 2 e⁻ (and over 0.3 eV for 4 more thresholds).", "In r²SCAN-D4, OsI slid away from the electronic state that it started in."]}, "run_times": ["search over shapes, conformers and spins, with the learned potential OrbMol-v2, 2 runs (2 to 3 atoms): 10 to 16 s each on 4 vCPUs (AMD EPYC).", "ωB97X-D3(BJ) relaxations of a neutral species, with its vibrations, and its single points in four functionals and with spin–orbit coupling, and its ions at that structure, its Hartree–Fock orbitals and its dipole in small fields, in PySCF (3 atoms): 866 s on 8 vCPUs (Intel Xeon).", "CCSD(T) in a quadruple-zeta basis, in PySCF, 9 runs (2 to 3 atoms): 108 to 709 s each on 8 vCPUs (AMD EPYC, Intel Xeon).", "search over the ions' shapes, conformers and spins, with the learned potential OrbMol-v2 (3 atoms): 24 s on 4 vCPUs (AMD EPYC).", "ωB97X-D3(BJ) relaxations of a cation, with its vibrations, and its single points in four functionals and with spin–orbit coupling, in PySCF (3 atoms): 867 s on 8 vCPUs (AMD EPYC).", "ωB97X-D3(BJ) relaxations of an anion, with its vibrations, and its single points in four functionals and with spin–orbit coupling, in PySCF (3 atoms): 815 s on 8 vCPUs (Intel Xeon).", "ωB97X-D3(BJ) relaxations of a neutral species, with its vibrations, and its single points in four functionals and with spin–orbit coupling, and its ions at that structure, its Hartree–Fock orbitals and its dipole in small fields, in PySCF, 2 runs (1 to 2 atoms): 43 to 1,306 s each on 4 vCPUs (AMD EPYC).", "ωB97X-D3(BJ) relaxations of a cation, with its vibrations, and its single points in four functionals and with spin–orbit coupling, in PySCF, 2 runs (1 to 2 atoms): 61 to 489 s each on 4 vCPUs (AMD EPYC).", "ωB97X-D3(BJ) relaxations of an anion, with its vibrations, and its single points in four functionals and with spin–orbit coupling, in PySCF, 2 runs (1 to 2 atoms): 39 to 1,085 s each on 4 vCPUs (AMD EPYC).", "CCSD(T) in a quadruple-zeta basis, in PySCF, 3 runs (1 atoms): 11 to 45 s each on 4 vCPUs (AMD EPYC)."]}